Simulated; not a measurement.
{"formula": "Ba5Se4S", "space_group": "Immm", "property": "point defect", "of": {"defect": "interstitial S"}, "method": {"name": "r²SCAN+rVV10 supercell at one k-point, searched from several starting structures in PBEsol, corrected for its size, and set against HSE06's band edges", "program": "VASP 6.6.1, with our DFT code for the band edges and the permittivity, and pydefect 0.10.1 for the correction"}, "notes": ["Charges from +2 to −2 were calculated, in a supercell of 50 atoms whose images lie 11.4 Å apart. There, at one mean-value k-point, away from Γ, VASP relaxed 16 defect structures with PBEsol, and then, with r²SCAN+rVV10, the best at each charge that the defect held. A relaxation stops, often at its first step in the second functional, once it is predicted to gain under 4 meV more in the first or 8 meV in the second, and that gain is counted. One that runs out of steps may have up to 50 meV left. The size correction (after Kumagai and Oba) uses a static permittivity of 12.1 to 12.5 by axis.", "The remaining notes are on the crystal's structure and ground state.", "The gap in r²SCAN+rVV10 is typically 20 to 30% too narrow, by our tests."], "caution": "Some of these results are doubtful; see the notes after them.", "values": {"host_band_gap_eV": 2.84, "stable_charges": [2, 0, -2], "further_charges_may_be_stable": true, "transition_levels": [{"charges": "+2/0", "above_valence_band_eV": 0.19, "below_conduction_band_eV": 2.65}, {"charges": "0/-2", "above_valence_band_eV": 2.44, "below_conduction_band_eV": 0.4}], "formation_energy_with_fermi_level_at_valence_band_top_eV": {"+2": 0.71, "+1": 0.97, "0": 1.09, "-2": 5.97}, "formation_energy_with_fermi_level_in_mid_gap_eV": 1.09, "growth_for_these_energies": {"favours_the_defect": "most", "chemical_potentials_from_elements_at_0_K_eV": {"S": -0.24}, "in_equilibrium_with": ["solid BaS from the Materials Project", "solid BaSe from the Materials Project", "solid BaSe₃ from the Materials Project"]}, "opposite_growth": {"chemical_potentials_from_elements_at_0_K_eV": {"S": -4.9}, "in_equilibrium_with": ["elemental Ba", "solid BaS from the Materials Project"], "adds_to_formation_energy_eV": 4.65}}, "structure": {"cell": {"a": 4.64, "b": 6.57, "c": 23.216}, "sites": [["Ba", "2a", 0, 0, 0], ["Ba", "4i", 0, 0, 0.2007], ["Ba", "4i", 0, 0, 0.4036], ["Se", "4j", 0.5, 0, 0.0996], ["Se", "4j", 0.5, 0, 0.3016], ["S", "2d", 0.5, 0, 0.5]], "relaxed_in": "r²SCAN+rVV10", "starting_structure": "a calculated one from the Alexandria database"}, "ground_state": {"method": "r²SCAN+rVV10", "program": "our DFT code", "energy_above_hull_meV_per_atom": 4, "magnetic_order": "none"}, "notes_on_the_results": {"notes": ["Aligned by the mean electrostatic potential, HSE06's valence-band top lies 0.33 eV below r²SCAN+rVV10's, and its conduction-band bottom 0.27 eV above r²SCAN+rVV10's, whose gap is 2.24 eV with the supercell's settings. Unless it is said below, a deep level stays put while those edges move, so its depth changes by that edge's shift.", "The level (+2/0) takes more than one electron at once, but there the charge +1 lies 0.07 eV higher, so near that a negative U isn't shown. The level (0/−2) takes more than one electron at once (negative U), and there the charge −1 lies 0.23 eV higher with its hole self-trapped (and its self-interaction taken out).", "At a charge of −2, it has 4 Ba at 2.83 Å, 2 Se at 3.24 Å and 2 S at 3.30 Å. At a charge of 0, it has 1 S at 2.08 Å, and one S atom has moved 1.0 Å away from it. At a charge of +2, it has 3 Se at 2.42 to 2.61 Å and 1 Ba at 2.86 Å.", "These energies put the crystal 4 meV per atom above its competing phases of other formulas, which is within the functional's error, so it is taken as level with them, which narrows the chemical potentials' range or fixes them. From its element at 0 K, whatever else that would form, it costs 0.25 eV less.", "The following capture's numbers are only for information, and aren't settled, since one of its two states is never stable. At a charge of −1 the defect can capture an electron from the conduction-band bottom, which frees 0.63 eV. The atoms then move, by 4.9 amu^½ Å in mass-weighted distance, and give 0.66 eV to phonons, which is more than that, so it gives off no light. Of that relaxation, 0.12 eV is the correction for the cell's size, mostly for the ions' polarisation beyond it. The motion and its forces are only those within the cell. By the forces that set off that motion, the phonons' mean energy is 24 meV, and so the Huang–Rhys factor is 28. The two states' parabolas cross 0.00 eV up, which is the classical barrier to capture without light. Any error in HSE06's gap passes into these energies. This capture is at the level (−1/−2), 2.21 eV above the valence-band top and 0.63 eV below the conduction-band bottom. That isn't among the levels above, since the state at a charge of −1 misses being stable by 0.23 eV where it comes nearest. In that state the hole traps itself. 38% of its orbital is on one S, with 32% on one Se and 8% on one Ba nearby. The S's 4 bonds to Ba, of 2.83 Å, lengthen by between 0.01 and 0.20 Å. The S moves 0.35 Å relative to those neighbours.", "That near the valence-band top, and at so high a charge, (+2/0) may not lie in the gap at all, given the error of the correction for the cell's size.", "With the Fermi level at the valence-band top, the formation energy is 3.76 eV at a charge of −1. By these runs that charge is never stable.", "The level (+2/0) lies inside r²SCAN's own valence band, and would leave the gap if it moved with that edge to HSE06's. Only its likeliest places were calculated, so a lower one may have been missed. Only the nearest neighbours are listed, so longer bonds may be left out. HSE06 often makes so wide a gap too narrow, by a few tenths of an eV or, in the widest, by over 2 eV, so levels may lie further from one edge or both than is given, and one just inside the true gap may be missed. The edges' error also passes into the formation energies of charged states, and of those with a shallow or localised carrier."], "on_the_method": {"known_error": "This sort of defect wasn't checked systematically, but donors' levels deeper than 0.1 eV were 0.4 eV from measured ones on average, and anion vacancies' 0.6 eV; formation energies were 0.5 eV off for Schottky and Frenkel pairs, nearly all in halides, and a like calculation of neutral oxygen vacancies was 0.8 eV off."}}, "run_times": {"this_property": ["Our DFT code, r²SCAN single point, 2 runs (10 atoms): 9 s (25 k-points) and 16 s (120 k-points) on 4 vCPUs (AMD EPYC).", "Our DFT code, r²SCAN single point with band energies, 2 runs (10 atoms, 25 k-points): 10 s (bands at 13 k-points) and 20 s (bands at 59 k-points) on 4 vCPUs (AMD EPYC).", "Our DFT code, HSE06 single point with band energies (10 atoms, 25 k-points, bands at 4 k-points): 1.9 min on 16 vCPUs (Intel Xeon).", "Our DFT code, r²SCAN single point with band energies (10 atoms, 64 k-points, bands at 4 k-points): 31 s on 4 vCPUs (Intel Xeon).", "Our DFT code, r²SCAN DFPT Γ-point phonons, permittivity and Born charges with their ground state (10 atoms, 40 k-points, further k-points of its own for the field's response): 61 s on 16 vCPUs (Intel Xeon).", "pydefect, finite-size charge corrections, 24 runs: 2 to 4 s each on 4 vCPUs, summing to 63 s.", "Its runs, timed or not, include those on the perfect crystal, and any on an element, but not those behind its hull of competing phases."]}}